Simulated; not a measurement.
{"formula": "LiAlP4O12", "space_group": "Pbcn", "property": "band gap under pressure", "method": {"name": "r²SCAN, from cells of slightly less and more volume with the shape and atoms relaxed, at 0 K", "program": "dft", "known_error": "In our tests of r²SCAN on nine mostly stiff crystals without moments, the gap's dE/d ln V was on average 1.0 eV from the measured one and its dE/dP 7 meV per GPa, though a soft crystal's error per GPa can be many times that."}, "notes": ["The remaining notes are on the crystal's structure and ground state.", "The gap in r²SCAN is typically 20 to 30% too narrow, by our tests."], "structure": {"cell": {"a": 12.454, "b": 8.256, "c": 8.942}, "sites": [["Li", "4c", 0, 0.0071, 0.25], ["Al", "4c", 0, 0.3673, 0.25], ["P", "8d", 0.1387, 0.1814, 0.0058], ["P", "8d", 0.1482, 0.4645, 0.5111], ["O", "8d", 0.0625, 0.1986, 0.1358], ["O", "8d", 0.067, 0.4729, 0.6336], ["O", "8d", 0.1041, 0.0906, 0.8735], ["O", "8d", 0.1203, 0.3659, 0.3772], ["O", "8d", 0.1802, 0.3577, 0.9592], ["O", "8d", 0.2442, 0.1042, 0.0802]], "relaxed_in": "r²SCAN", "starting_structure": "a calculated one from the Materials Project"}, "values": {"gap_slope_with_pressure_meV_per_GPa": 68.0, "gap_slope_with_log_volume_eV": -3.18, "least_direct_gap_slope_with_log_volume_eV": -3.18, "hydrostatic_bulk_modulus_GPa": 46.7}, "ground_state": {"method": "r²SCAN", "program": "dft", "energy_above_hull_meV_per_atom": 1, "band_gap_eV": 6.72, "magnetic_order": "none"}, "notes_on_the_results": {"notes": ["With 2% less and more volume (steps of 0.02 in ln V), and the shape and atoms relaxed, the pressure changes by +0.93 and −0.94 GPa, which is a bulk modulus of 46.7 GPa. Each 1% of volume changes a by 0.07%, b by 0.38% and c by 0.55%.", "The r²SCAN gap changes by +63 meV when squeezed and by −64 meV when stretched, so dE/d ln V is −3.18 eV and dE/dP is 68.0 meV per GPa.", "The gap stays direct, so the least direct gap has nearly the same slope."]}, "run_times": {"this_property": ["r²SCAN relaxation in a fixed cell, 6 runs (72 atoms, 54 k-points): from 39 s (4 steps) to 2.5 min (6 steps) on 16 vCPUs, summing to 7.7 min.", "r²SCAN single point with band energies, 3 runs (72 atoms, 18 k-points, bands at 19 k-points): 14 to 43 s each on 16 vCPUs, summing to 88 s.", "Together these used 2.4 vCPU-hours."]}}